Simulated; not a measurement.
{"defect": "a vacancy of O", "passivant": "H", "place": "2.5 Å into the monoclinic HfO₂ from interface 1, monoclinic HfO₂(001) under amorphous SiO₂", "stack": "monoclinic HfO₂(001) on amorphous SiO₂", "series": ["the passivants of one O vacancy (at O114, a vacancy of O) in a stack of monoclinic HfO₂(001) on amorphous SiO₂, by the passivant", "H at the O vacancy of monoclinic HfO₂ in a stack of monoclinic HfO₂(001) on amorphous SiO₂, by its depth at interface 1, monoclinic HfO₂(001) under amorphous SiO₂"], "model": "The clean cell has 267 atoms and is 11.5 × 11.6 Å in the plane. It repeats 13 Å of monoclinic HfO₂ and 14 Å of amorphous SiO₂, with no vacuum. The periodic stack has 13 Å of monoclinic HfO₂(001), at its own lattice, and 14 Å of amorphous SiO₂, with two abrupt interfaces and no hydrogen. The glass was melted and quenched between the crystal's faces, with springs to keep the crystal whole, on the learned potential NEP89, and then annealed on the learned potential PET-MAD, while a restraint kept the layers from polarising along the normal. This one was chosen from 8 that r²SCAN relaxed, by their energies, gaps, built-in fields and odd coordinations. r²SCAN aged it by keeping whichever of 377 local disturbances lowered it, and relaxed its atoms and its period. It is one model of many possible local structures.", "method": "Plane-wave PAW DFT in our DFT code, with waves that fade out about a cutoff of 510 eV and end at 561, the one k-point (¼, ¼, ¼) and 0.01 eV of Gaussian smearing. The meta-GGA r²SCAN and the screened hybrid HSE06 each relaxed all the atoms, at a fixed lattice. The learned potential PET-MAD, which knows no charge, relaxed 40 starts of the bare defect and 44 with the passivant, and proposed their forms. Rough neutral single points, and then the relaxed states' orbitals, suggested which charges could be stable with the Fermi level between about -0.3 and 5.9 eV on HSE06's scale below. No charge past ±4 was tried, nor past ±2 in a cell that differs from the clean one only by an O atom or an added H. r²SCAN relaxed the likeliest forms, and any that were built by rule, with the charge +2, +1, 0, −1 or −2 when bare and +4, +3, +2, +1, 0 or −1 with the passivant. In each charge that the bare defect or the passivated one held, it also relaxed any new form among the lowest two that another learned potential found from those forms and 32 or more distortions. For the bare and the passivated defect that search had two rounds, whose starts and forms are counted together, repeats included. The second had more and other distortions, and handed up to twice as many forms to r²SCAN. Since the first binding energies suggested that the two cells had settled differently, each was then also started from the other's stable states, with the passivant taken out or put in as ions. HSE06 relaxed the lowest of them, and further starts. Each charge's lowest state was then solved again with a free spin and a search for lower electronic states. A charge counts only if it stays at the defect, and its periodic images are removed by this study's own solution of Komsa and Pasquarello's model for layered dielectrics. The single points are only of the charges that HSE06 holds. So small a cell can't show a shallow level. A layer's band edges are calculated apart, in the same functional on a k-mesh, and lined up by the potential at its inner atoms. They are the bulk material's, and lack a thin layer's confinement, though a monolayer's are those of the lone sheet. A crystal's have r²SCAN's shift from spin–orbit coupling, which nothing else has, and a glass's lie in the tails of its bands. No energy has vibrations or temperature.", "known_errors": "Against 10 measured activation energies of H₂'s reaction with dangling bonds and of the H's loss, with zero-point terms, HSE06 was 0.35 eV off on average (16% of their size). That missed our marks, but beat predicting no change between like cases. The others' mean misses were: HISS 0.36 eV (17%), r²SCAN 0.39 eV (18%). At the Si and Ge of a channel, its barriers counted from H₂ in the gas were on average 0.33 eV too low (21%), and its energies to free an H atom 0.48 eV too high (18%). Some of the measured barriers count from H₂ dissolved in the oxide, which could move that first error by 0.1 eV (6%) either way. Those are all in Si, SiGe, SiC or SiO₂, and no other material's, passivant's or step's energy was checked. r²SCAN's anharmonic X–H stretches were on average 2.6% from 12 measured ones, some of them on free surfaces. That failed our check, as it did no better between like cases than predicting no change. Against 10 measured levels of dangling bonds at Si and SiC under SiO₂, HSE06 was 0.58 eV off on average (28% of the gap). That failed our check, as it did no better between like cases than predicting no change. On Si its +1/0 levels were on average 0.31 eV too low (28%), and its 0/−1 levels 0.13 eV too high (12%). On SiC those of a C adatom over a second-layer C, which may not be the measured centre, were 2.01 eV too high (62%). Against 46 measured levels of main-group defects in bulk crystals, placed in the middle of such stacks' channels, HSE06 gave a value for 43, and was 0.13 eV off on average (7% of the gap). That missed our marks, but beat predicting no change between like cases. Against 24 measured levels of transition metals placed likewise, HSE06 was 0.18 eV off on average (13% of the gap). That passed our check. Against 9 measured levels in insulators, which are less surely assigned, HSE06 gave a value for 7, and was 0.54 eV off on average (8% of the insulator's calculated gap), mostly too low. That missed our marks, but beat predicting no change between like cases. Against 36 measured valence offsets at insulators, HSE06 was 0.73 eV off on average (36% of their size), mostly too low. That missed our marks, but beat predicting no change between like cases. HSE06's isotropic hyperfine couplings were a median of 22% from 9 measured ones. That missed our marks, but beat predicting no change between like cases. This stack's HSE06 barrier for holes from monoclinic HfO₂ into amorphous SiO₂, as a mean over its interfaces, is 0.44 eV (43%) under the median of 2 laboratories' measurements. A 4×4 k-mesh moved r²SCAN's formation energies of seven defects by up to 0.03 eV (about 1%) in a stack on Si that is 12 Å wide, and a Si vacancy's by 0.18 eV (about 5%) in one of 11 Å. The search for forms had one round unless the method says two, and it can miss a lower one, above all in a glass. After one round, a harder search put some charge over 0.1 eV lower in r²SCAN in 18 of 70 random defects, by 0.55 eV on average (19% of those formation energies) and up to 1.3. After two, a third round did so in 8 of 50 others, by 0.47 eV on average (23% of those formation energies) and up to 1.0. A state with fewer than two unpaired electrons had our DFT code's light search for lower electronic states, and its standard one lowered none of 180 such states. In 139 defects, VASP's r²SCAN levels on the same structures differed by 0.02 eV on average (0.8% of the first layer's HSE06 gap). In 73 cases drawn at random, a wider search from another seed found a passivated form over 0.1 eV lower in r²SCAN for 21, by up to 3.44 eV (74% of its binding energy). In 69 cases, VASP's r²SCAN binding energy on the same structures differed by 0.03 eV on average (0.5%).", "notes": ["In HSE06's charge +3 the passivant has left the vacancy's neighbours, and bonds only to O241. That charge's energies and levels are those of the open vacancy with the passivant beside it.", "In HSE06's charge +2 the passivant has left the vacancy's neighbours, and bonds only to O241. That charge's energies and levels are those of the open vacancy with the passivant beside it.", "The lone interstitial: In HSE06's charge +1 it brings the new bond O88–H268. In HSE06's charge −1 it brings the new bonds Hf23–H268, Hf33–H268 and Hf38–H268.", "With the passivant: In r²SCAN charge +1 lies 0.13 eV lower, by its relaxation alone, once the defect has moved to a site nearby, which isn't counted here.", "With the passivant: In HSE06 these atoms have left their sites in the clean stack, by up to 1.6 Å: in charge −1, H268. The energies and levels of such a charge include that rearrangement.", "With the passivant: In charge +3 it lies 0.7 Å into the amorphous SiO₂ from interface 1, monoclinic HfO₂(001) under amorphous SiO₂.", "With the passivant: In charge +2 it lies 0.4 Å into the amorphous SiO₂ from interface 1, monoclinic HfO₂(001) under amorphous SiO₂."], "conventions": "Edges, levels and orbitals count from each functional's own valence edge of monoclinic HfO₂, where that layer comes nearest to the bare defect, though a lone interstitial inside that layer counts from the edge at its own place. A built-in field makes that edge vary with depth, which moves any energy that changes the charge. A binding energy is what it takes to remove the passivant, and a reaction energy is negative where passivation gives energy off. An energy at an edge or at mid-gap has the Fermi level there in monoclinic HfO₂, and each defect in its lowest held charge. Atoms keep their numbers in the clean stack, added ones follow those, and z runs across the layers. Each near atom is at its periodic image nearest the defect, so a bond may cross the cell's edge. An IAO charge is an atom's charge in our DFT code's intrinsic atomic orbitals.", "band_edges_eV": {"HSE06": {"monoclinic HfO₂": {"valence": 0.0, "conduction": 5.68}, "amorphous SiO₂": {"valence": -0.55, "conduction": 6.92}}, "HISS": {"monoclinic HfO₂": {"valence": 0.0, "conduction": 6.51}, "amorphous SiO₂": {"valence": -0.63, "conduction": 7.92}}, "TASK": {"monoclinic HfO₂": {"valence": 0.0, "conduction": 5.51}, "amorphous SiO₂": {"valence": -0.48, "conduction": 8.02}}, "r²SCAN": {"monoclinic HfO₂": {"valence": 0.0, "conduction": 4.58}, "amorphous SiO₂": {"valence": -0.45, "conduction": 5.91}}, "G₀W₀ from HSE06, in the bulk crystal, on HSE06's scale, with no like correction to the defect's levels": {"known_error": "G₀W₀'s edges aren't shown to be better than the hybrids'. It has no vertex terms or vibrations, its gap of Si is 1.41 eV, or 26% over the 1.12 measured at room temperature, and a start from r²SCAN made seven crystals' gaps 6 to 15% narrower.", "monoclinic HfO₂": {"valence": -0.84, "conduction": 5.76}}}, "binding_energy_eV": {"against a free H atom": {"with both in charge +2": {"HSE06": 2.14, "HISS": 2.22, "r²SCAN": 2.15}, "with both in charge +1": {"HSE06": 3.61, "HISS": 3.71, "r²SCAN": 3.71}, "with both in charge 0": {"HSE06": 2.39, "HISS": 2.42, "r²SCAN": 2.58}, "with both in charge −1": {"HSE06": 3.07, "HISS": 3.12, "r²SCAN": 3.13}, "at the valence edge": {"HSE06": 5.43, "HISS": 6.06, "r²SCAN": 4.66}, "at mid-gap": {"HSE06": 2.85, "HISS": 2.8, "r²SCAN": 3.19}, "at the conduction edge": {"HSE06": 2.89, "HISS": 2.89, "r²SCAN": 3.13}}, "against interstitial H, as found at one place 4.7 Å into the monoclinic HfO₂": {"at mid-gap, where HSE06 gives that the charge +1": {"HSE06": 0.78, "r²SCAN": 1.31}, "at the conduction edge, where HSE06 gives that the charge −1": {"HSE06": 0.36, "r²SCAN": 0.82}}}, "reaction_energy_at_mid-gap_eV": {"exchanging atoms with H₂ molecules": {"HSE06": -0.59, "HISS": -0.54, "r²SCAN": -0.86}}, "effect on the gap of monoclinic HfO₂": {"bare, it has a deep level in the gap; with the passivant, it has a deep level in the gap, but in charge +3 the passivant has left the vacancy": ["HSE06", "HISS", "TASK", "r²SCAN"]}, "lowest_held_charges_as_the_Fermi_level_rises_through_that_gap": {"bare": {"HSE06": ["+2", "0", "−1", "−2"], "HISS": ["+2", "0", "−1", "−2"], "TASK": ["+2", "0", "−1", "−2"], "r²SCAN": ["+2", "0", "−1"]}, "passivated": {"HSE06": ["+3", "+1", "−1"], "HISS": ["+3", "+1", "−1"], "TASK": ["+3", "+1", "−1"], "r²SCAN": ["+3", "+1", "−1"]}}, "charge_transition_levels_eV": {"bare": {"+2/+1, which are never the lowest together in HSE06": {"HSE06": 3.6, "HISS": 4.18, "TASK": 3.42, "r²SCAN": 2.81}, "+2/0": {"HSE06": 3.53, "HISS": 4.13, "TASK": 3.35, "r²SCAN": 2.78}, "+1/0, which are never the lowest together in HSE06": {"HSE06": 3.46, "HISS": 4.08, "TASK": 3.27, "r²SCAN": 2.75}, "0/−1": {"HSE06": 5.09, "HISS": 5.83, "TASK": 4.77, "r²SCAN": 4.26}, "−1/−2": {"HSE06": 5.5, "HISS": 6.29, "TASK": 5.16, "r²SCAN": 4.69}}, "passivated": {"+3/+2, which are never the lowest together in HSE06": {"HSE06": 3.29, "HISS": 3.84, "TASK": 3.14, "r²SCAN": 2.52}, "+3/+1": {"HSE06": 2.71, "HISS": 3.26, "TASK": 2.26, "r²SCAN": 1.88}, "+2/+1, which are never the lowest together in HSE06": {"HSE06": 2.13, "HISS": 2.69, "TASK": 1.38, "r²SCAN": 1.24}, "+1/0, which are never the lowest together in HSE06": {"HSE06": 4.68, "HISS": 5.37, "TASK": 4.41, "r²SCAN": 3.88}, "+1/−1": {"HSE06": 4.54, "HISS": 5.25, "TASK": 4.31, "r²SCAN": 3.79}, "0/−1, which are never the lowest together in HSE06": {"HSE06": 4.41, "HISS": 5.13, "TASK": 4.21, "r²SCAN": 3.71}}}, "agreement_of_the_functionals": {"spread_of_the_binding_energy_at_mid-gap": "0.39 eV, or 14% of HSE06's binding energy", "all_give_the_reaction_with_the_elements_one_sign": true}, "bare_at_mid-gap_in_HSE06": [{"charge": "+2", "net_spin_moment_mu_B": 0, "atoms": [{"atom": "Hf49", "bonds_angstrom": {"O191": 1.901, "O124": 1.971, "O108": 2.008, "O141": 2.097, "O244": 2.294, "O146": 2.793}, "iao_charge": 1.6, "iao_charge_in_the_clean_stack": 1.58}, {"atom": "Hf33", "bonds_angstrom": {"O89": 1.999, "O92": 2.025, "O52": 2.064, "O108": 2.084, "O79": 2.129, "O70": 2.141}, "iao_charge": 1.51, "iao_charge_in_the_clean_stack": 1.54}, {"atom": "Hf42", "bonds_angstrom": {"O241": 1.881, "O122": 1.971, "O92": 2.028, "O244": 2.119, "O233": 2.146, "O109": 2.561}, "iao_charge": 1.53, "iao_charge_in_the_clean_stack": 1.53}, {"atom": "Hf38", "bonds_angstrom": {"O85": 1.946, "O97": 2.036, "O121": 2.07, "O79": 2.112, "O109": 2.125, "O61": 2.209}, "iao_charge": 1.52, "iao_charge_in_the_clean_stack": 1.54}, {"atom": "Hf43", "bonds_angstrom": {"O129": 1.985, "O93": 2.061, "O253": 2.061, "O111": 2.122, "O133": 2.231, "O141": 2.288}, "iao_charge": 1.62, "iao_charge_in_the_clean_stack": 1.63}, {"atom": "O108", "bonds_angstrom": {"Hf49": 2.008, "Hf33": 2.084, "Hf39": 2.38}, "bond_angles_degrees": [99.1, 103.7, 151.0], "iao_charge": -0.8, "iao_charge_in_the_clean_stack": -0.82}], "distances_across_the_defect_angstrom": {"Hf33–Hf42": 3.69, "Hf33–Hf38": 3.7, "Hf49–Hf42": 3.76, "Hf49–Hf33": 3.96, "Hf42–Hf38": 4.12, "Hf49–Hf38": 4.38}, "new_bonds_angstrom": {"Hf49–O146": 2.79}, "broken_bonds_angstrom": {"Hf43–O108": 3.3}, "largest_move_of_a_host_atom_angstrom": {"within 5 Å": 0.88, "beyond": 0.27}, "localised_orbitals": [{"eV": 5.16, "spin": "both", "filling": 0.0, "share_on_the_near_atoms": 0.73, "largest_shares": {"Hf42": 0.14, "Hf49": 0.13, "O108": 0.11, "O244": 0.07}}], "included_correction_for_periodic_images_eV": 0.12}], "passivated_in_HSE06": [{"charge": "+3", "net_spin_moment_mu_B": 0, "atoms": [{"atom": "H268", "bonds_angstrom": {"O241": 0.978}, "iao_charge": 0.4}, {"atom": "Hf43", "bonds_angstrom": {"O129": 1.992, "O93": 2.065, "O253": 2.069, "O111": 2.113, "O133": 2.221, "O141": 2.286}, "iao_charge": 1.63, "iao_charge_in_the_clean_stack": 1.63}, {"atom": "O108", "bonds_angstrom": {"Hf49": 2.006, "Hf33": 2.087, "Hf39": 2.388}, "bond_angles_degrees": [99.2, 103.1, 151.8], "iao_charge": -0.8, "iao_charge_in_the_clean_stack": -0.82}], "new_bonds_angstrom": {"Hf49–O146": 2.8, "O241–H268": 0.98}, "broken_bonds_angstrom": {"Hf43–O108": 3.3}, "largest_move_of_a_host_atom_angstrom": {"within 5 Å": 0.62, "beyond": 0.89}, "included_correction_for_periodic_images_eV": 0.37}, {"charge": "+2", "net_spin_moment_mu_B": 1, "atoms": [{"atom": "H268", "bonds_angstrom": {"O241": 0.965}, "iao_charge": 0.41}, {"atom": "Hf49", "bonds_angstrom": {"O191": 1.923, "O124": 1.991, "O141": 2.06, "O108": 2.19, "O244": 2.294}, "iao_charge": 1.42, "iao_charge_in_the_clean_stack": 1.58}], "new_bonds_angstrom": {"O241–H268": 0.96}, "largest_move_of_a_host_atom_angstrom": {"within 5 Å": 0.2, "beyond": 0.15}, "hirshfeld_spins": {"Hf49": 0.31, "Hf42": 0.19, "Hf33": 0.13, "Hf38": 0.09}, "hyperfine_couplings_MHz": [{"atom": "Hf49", "isotope": "Hf-177", "isotropic": 223.7, "principal_values": [211.7, 216.7, 242.9]}, {"atom": "Hf42", "isotope": "Hf-177", "isotropic": 43.9, "principal_values": [34.7, 37.8, 59.2]}, {"atom": "O108", "isotope": "O-17", "isotropic": -26.6, "principal_values": [-39.9, -20.4, -19.7]}, {"atom": "O92", "isotope": "O-17", "isotropic": -14.0, "principal_values": [-26.0, -8.2, -7.9]}], "localised_orbitals": [{"eV": 1.8, "spin": "up", "filling": 1.0, "share_on_the_near_atoms": 0.31, "largest_shares": {"Hf49": 0.26, "Hf42": 0.14, "O108": 0.09, "Hf33": 0.08}}, {"eV": 3.88, "spin": "down", "filling": 0.0, "share_on_the_near_atoms": 0.3, "largest_shares": {"Hf49": 0.24, "Hf42": 0.15, "Hf33": 0.1, "O108": 0.07}}], "included_correction_for_periodic_images_eV": 0.16}, {"charge": "+1", "net_spin_moment_mu_B": 0, "atoms": [{"atom": "H268", "bonds_angstrom": {"Hf49": 2.029, "Hf42": 2.259, "Hf33": 2.311, "Hf38": 2.462}, "bond_angles_degrees": [98.4, 101.6, 107.2, 107.7, 111.6, 127.4], "iao_charge": -0.31}], "new_bonds_angstrom": {"Hf33–H268": 2.31, "Hf38–H268": 2.46, "Hf42–H268": 2.26, "Hf49–H268": 2.03}, "largest_move_of_a_host_atom_angstrom": {"within 5 Å": 0.14, "beyond": 0.06}, "localised_orbitals": [{"eV": 5.31, "spin": "both", "filling": 0.0, "share_on_the_near_atoms": 0.79, "largest_shares": {"Hf49": 0.21, "H268": 0.15, "Hf42": 0.09, "O108": 0.07}}], "included_correction_for_periodic_images_eV": 0.03, "near_atoms_angstrom": {"H268": [0.27, -0.04, 0.26], "Hf49": [-1.03, -0.87, 1.57], "Hf33": [0.82, -1.5, -1.45], "Hf38": [-0.08, 1.99, -1.1], "O79": [-0.07, 0.25, -2.3], "O108": [-0.43, -2.39, 0.06], "O92": [2.44, -0.7, -0.55], "Hf42": [2.25, 0.18, 1.32], "O97": [-2.03, 1.55, -0.68], "O109": [1.79, 2.08, -0.08], "O244": [0.59, 0.25, 2.69], "O191": [-1.8, 0.85, 1.92], "O121": [-0.44, 2.96, 0.69], "O124": [-2.77, -1.46, 0.8], "O81": [-2.87, -0.95, -1.82], "O70": [-0.87, -2.3, -2.57], "Hf44": [-2.42, 2.5, 1.18]}}, {"charge": "0", "net_spin_moment_mu_B": 1, "atoms": [{"atom": "H268", "bonds_angstrom": {"Hf49": 1.986, "Hf33": 2.16, "Hf38": 2.245}, "bond_angles_degrees": [107.3, 111.1, 137.8], "iao_charge": -0.29}, {"atom": "Hf49", "bonds_angstrom": {"O191": 1.942, "H268": 1.986, "O124": 2.069, "O141": 2.088, "O244": 2.216, "O108": 2.29}, "iao_charge": 1.33, "iao_charge_in_the_clean_stack": 1.58}], "new_bonds_angstrom": {"Hf33–H268": 2.16, "Hf38–H268": 2.24, "Hf49–H268": 1.99}, "largest_move_of_a_host_atom_angstrom": {"within 5 Å": 0.28, "beyond": 0.11}, "hirshfeld_spins": {"Hf49": 0.32, "Hf42": 0.24, "Hf33": 0.11}, "hyperfine_couplings_MHz": [{"atom": "Hf42", "isotope": "Hf-177", "isotropic": 92.0, "principal_values": [79.0, 86.6, 110.5]}, {"atom": "Hf49", "isotope": "Hf-177", "isotropic": -11.9, "principal_values": [-28.5, -17.7, 10.5]}, {"atom": "Hf33", "isotope": "Hf-177", "isotropic": -16.0, "principal_values": [-18.9, -15.7, -13.3]}, {"atom": "O108", "isotope": "O-17", "isotropic": -5.0, "principal_values": [-17.0, 0.3, 1.7]}], "localised_orbitals": [{"eV": 3.9, "spin": "up", "filling": 1.0, "share_on_the_near_atoms": 0.86, "largest_shares": {"Hf49": 0.22, "Hf42": 0.17, "H268": 0.17, "O108": 0.07}}, {"eV": 5.53, "spin": "down", "filling": 0.0, "share_on_the_near_atoms": 0.77, "largest_shares": {"Hf49": 0.16, "H268": 0.14, "Hf42": 0.13, "Hf33": 0.11}}], "included_correction_for_periodic_images_eV": 0.0}, {"charge": "−1", "net_spin_moment_mu_B": 0, "atoms": [{"atom": "H268", "bonds_angstrom": {"Hf49": 1.958, "Hf33": 2.02, "Hf39": 2.33}, "bond_angles_degrees": [95.9, 98.0, 107.0], "iao_charge": -0.22}], "new_bonds_angstrom": {"Hf33–H268": 2.02, "Hf39–H268": 2.33, "Hf49–H268": 1.96}, "largest_move_of_a_host_atom_angstrom": {"within 5 Å": 0.23, "beyond": 0.1}, "localised_orbitals": [{"eV": 0.62, "spin": "both", "filling": 1.0, "share_on_the_near_atoms": 0.74, "largest_shares": {"H268": 0.23, "O124": 0.19, "O108": 0.1, "O255": 0.09}}, {"eV": 3.38, "spin": "both", "filling": 1.0, "share_on_the_near_atoms": 0.7, "largest_shares": {"Hf49": 0.19, "Hf42": 0.19, "Hf33": 0.14, "H268": 0.12}}], "included_correction_for_periodic_images_eV": 0.04}], "hydrogen's_vibrations_in_r²SCAN": {"charge": "+1", "harmonic_modes_of_its_H_with_all_other_atoms_held_per_cm": [884, 1033, 1375], "their_zero_point_energy_eV": {"H": 0.204, "D": 0.144}}, "higher_forms_with_the_passivant": {"charge +3": {"r²SCAN": [{"eV_higher": 0.89, "net_spin_moment_mu_B": 0, "new_bonds_angstrom": {"Hf49–O146": 2.7, "O97–H268": 0.97}, "broken_bonds_angstrom": {"Hf43–O108": 3.48}}, {"eV_higher": 0.98, "net_spin_moment_mu_B": 0, "new_bonds_angstrom": {"Hf49–O146": 2.74, "O191–H268": 0.97}, "broken_bonds_angstrom": {"Hf43–O108": 3.32}}, {"eV_higher": 1.04, "net_spin_moment_mu_B": 0, "new_bonds_angstrom": {"Hf42–O108": 2.41, "O191–H268": 0.99}, "broken_bonds_angstrom": {"Hf39–O108": 3.56, "Hf43–O108": 3.93}}, {"eV_higher": 1.18, "net_spin_moment_mu_B": 0, "new_bonds_angstrom": {"Hf49–O146": 2.36, "Hf49–O242": 2.8, "O108–H268": 0.98}, "broken_bonds_angstrom": {"Hf39–O108": 3.24, "Hf43–O108": 3.42}}]}, "charge +2": {"r²SCAN": [{"eV_higher": 1.13, "net_spin_moment_mu_B": 1, "new_bonds_angstrom": {"O97–H268": 0.97}}, {"eV_higher": 1.76, "net_spin_moment_mu_B": 1, "new_bonds_angstrom": {"Hf33–H268": 2.28, "Hf42–O108": 2.47, "Hf49–O146": 2.41, "O108–H268": 1.04}, "broken_bonds_angstrom": {"Hf39–O108": 3.39, "Hf43–O108": 3.79}}]}, "charge +1": {"r²SCAN": [{"eV_higher": 1.22, "net_spin_moment_mu_B": 0, "new_bonds_angstrom": {"O241–H268": 0.97}}, {"eV_higher": 1.52, "net_spin_moment_mu_B": 0, "new_bonds_angstrom": {"O191–H268": 0.99}}, {"eV_higher": 2.2, "net_spin_moment_mu_B": 0, "new_bonds_angstrom": {"O244–H268": 0.98}}, {"eV_higher": 2.25, "net_spin_moment_mu_B": 0, "new_bonds_angstrom": {"O92–H268": 0.98}}, {"eV_higher": 2.33, "net_spin_moment_mu_B": 0, "new_bonds_angstrom": {"O97–H268": 0.98}}]}, "charge 0": {"r²SCAN": [{"eV_higher": 1.56, "net_spin_moment_mu_B": 1, "new_bonds_angstrom": {"O191–H268": 0.98}}, {"eV_higher": 2.32, "net_spin_moment_mu_B": 1, "new_bonds_angstrom": {"O244–H268": 0.98}}, {"eV_higher": 2.43, "net_spin_moment_mu_B": 1, "new_bonds_angstrom": {"O92–H268": 0.98}}]}, "charge −1": {"r²SCAN": [{"eV_higher": 0.19, "net_spin_moment_mu_B": 0, "new_bonds_angstrom": {"Hf33–H268": 2.28, "Hf42–H268": 1.95, "Hf49–H268": 1.99}}, {"eV_higher": 2.19, "net_spin_moment_mu_B": 0, "new_bonds_angstrom": {"O191–H268": 0.98}}, {"eV_higher": 2.98, "net_spin_moment_mu_B": 0, "new_bonds_angstrom": {"O244–H268": 0.98}}, {"eV_higher": 3.13, "net_spin_moment_mu_B": 0, "new_bonds_angstrom": {"O92–H268": 0.98}}]}}, "charges_tried_and_not_held_with_the_passivant": {"r²SCAN": {"+4": "a hole lay in the stack's own filled states, wholly or in part"}}, "run_times": ["r²SCAN relaxation in our DFT code, 93 runs (266 to 268 atoms): 128 to 4,889 s each on 16 vCPUs (AMD EPYC, AMD EPYC 9755, Intel Xeon, Intel Xeon 6975P-C, Intel Xeon Platinum 8488C).", "search of the defect's forms with the learned potential PET-MAD, 6 runs (266 to 268 atoms): 150 to 356 s each on 16 vCPUs (AMD EPYC, Intel Xeon).", "r²SCAN single point with a search for lower states in our DFT code, 16 runs (266 to 268 atoms): 174 to 472 s each on 32 vCPUs (AMD EPYC, AMD EPYC 9755, Intel Xeon).", "r²SCAN rough single points on the proposed forms in our DFT code, 12 runs (266 to 268 atoms): 46 to 370 s each on 16 vCPUs (AMD EPYC, AMD EPYC 9755).", "relaxations with a learned potential, and not DFT, 27 runs (266 to 268 atoms): 4 to 20 s each on one shared H100.", "HSE06 relaxation in our DFT code, 12 runs (266 to 267 atoms): 351 to 939 s each on 32 vCPUs (AMD EPYC, Intel Xeon).", "HSE06 single point with a search for lower states in our DFT code, 3 runs (267 to 268 atoms): 60 to 61 s each on one H200.", "HSE06 single point with a search for lower states in our DFT code, 5 runs (266 atoms): 1,370 to 3,904 s each on 32 vCPUs (AMD EPYC, AMD EPYC 9755, Intel Xeon).", "HSE06 single point with a search for lower states in our DFT code, 6 runs (267 to 268 atoms): 62 to 68 s each on one H100.", "r²SCAN relaxation in our DFT code, 4 runs (266 to 267 atoms): 16 to 22 s each on one H100.", "HISS single point with a search for lower states in our DFT code, 5 runs (266 atoms): 1,601 to 4,091 s each on 32 vCPUs (AMD EPYC 9755, Intel Xeon).", "HISS single point with a search for lower states in our DFT code (267 atoms): 89 s on one H200.", "TASK single point with a search for lower states in our DFT code, 5 runs (266 atoms): 228 to 1,447 s each on 32 vCPUs (AMD EPYC, Intel Xeon).", "TASK single point with a search for lower states in our DFT code (267 atoms): 20 s on one H200.", "HISS single point with a search for lower states in our DFT code, 5 runs (267 atoms): 76 to 90 s each on one H100.", "TASK single point with a search for lower states in our DFT code, 5 runs (267 atoms): 19 to 30 s each on one H100.", "r²SCAN displacements of hydrogen in our DFT code (267 atoms): 400 s on 16 vCPUs (Intel Xeon 6975P-C).", "HSE06 relaxation in our DFT code, 5 runs (268 atoms): 22 to 36 s each on one H200."]}